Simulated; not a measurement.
{"formula": "Ca8Fe5Al3O20", "space_group": "P1", "property": "orbital make-up of the electronic states", "method": {"name": "r²SCAN+U (U = 2.5 eV on Fe), with Löwdin's projections of the states", "program": "our DFT code", "known_error": "In our tests on eleven compounds of Cr to Ni, VASP's U, which acts on other orbitals than our DFT code's, gave the d states 1 to 9 points more of the valence edge, in one made the lowest empty state another band's, and moved the d states' centre up by up to 0.4 eV and the anion's p down by up to 0.6 in the five where those were compared, while another choice of orbitals often changes a share by 10 to 60% of itself."}, "notes": ["Our DFT code projects the states on free atoms' orbitals, made orthogonal by Löwdin's method, and our own script averages over energy, so counts and shares are approximate.", "A shell's centre is the mean energy of the middle 80% of its filled states, over all its element's atoms, and its marks are the means around their 10% and 90% points. Its count includes its share of the bonds, so a formally empty shell has one too.", "What a shell has below the lowest energy that is counted, as in the 2s bands of N, O and F, is left out, so its count can be short.", "Energies are from the valence-band top, and states are counted down to −12 eV. A shell may have gaps between its marks, so its centre is a mean and needn't be a level. Weight in a distant band can pull a mark far out, and the centre too.", "The U lowers the filled states of the shell that it acts on and raises the empty ones, so these figures depend on its size.", "The shares of the highest filled and the lowest empty state are means over any states that are degenerate with them. Those within 0.3 eV can differ, since a flatter band nearby can outweigh that state.", "The rest of the states lies in shells that aren't named, such as most elements' outer s, or in no orbital, as between the atoms. Most metals' empty p shells aren't projected on, so their neighbours' counts and shares take in part of that weight.", "The empty d shell of Ca is projected on for the shares, and not for the counts.", "The d shell of Ca is wide enough to take in part of the neighbours' states, so its weight in the filled states can be too high.", "The remaining notes are on the crystal's structure and ground state.", "In our tests on oxides, the gap in r²SCAN with a U missed measured ones by 0.5 eV on average, and was about as often too wide as too narrow.", "r²SCAN+U can choose the wrong magnetic order, or give one to a crystal that really has none."], "structure": {"cell": {"a": 5.428, "b": 8.341, "c": 10.579, "alpha": 108.48, "beta": 90.01, "gamma": 108.91}, "sites": [["Ca", "1a", 0, 0, 0], ["Ca", "1a", 0.0006, 0.9999, 0.4967], ["Ca", "1a", 0.2901, 0.5787, 0.1437], ["Ca", "1a", 0.2916, 0.5797, 0.6435], ["Ca", "1a", 0.5425, 0.9992, 0.7483], ["Ca", "1a", 0.5445, 1.0004, 0.2492], ["Ca", "1a", 0.8333, 0.5791, 0.3905], ["Ca", "1a", 0.8347, 0.5789, 0.8957], ["Fe", "1a", 0.231, 0.2893, 0.2971], ["Fe", "1a", 0.2341, 0.2934, 0.799], ["Fe", "1a", 0.6006, 0.2864, 0.5463], ["Fe", "1a", 0.603, 0.2889, 0.048], ["Fe", "1a", 0.917, 0.7891, 0.7001], ["Al", "1a", 0.4168, 0.789, 0.4457], ["Al", "1a", 0.4175, 0.79, 0.9541], ["Al", "1a", 0.9173, 0.7899, 0.1995], ["O", "1a", 0.1749, 0.8104, 0.081], ["O", "1a", 0.1784, 0.8092, 0.328], ["O", "1a", 0.1835, 0.8117, 0.5754], ["O", "1a", 0.19, 0.8136, 0.835], ["O", "1a", 0.225, 0.519, 0.3862], ["O", "1a", 0.2285, 0.521, 0.8941], ["O", "1a", 0.2794, 0.2889, 0.118], ["O", "1a", 0.2795, 0.2896, 0.6185], ["O", "1a", 0.5551, 0.2911, 0.3683], ["O", "1a", 0.5546, 0.2884, 0.8686], ["O", "1a", 0.6064, 0.0571, 0.5207], ["O", "1a", 0.6089, 0.061, 0.0293], ["O", "1a", 0.6453, 0.7665, 0.8233], ["O", "1a", 0.6498, 0.7653, 0.5638], ["O", "1a", 0.6551, 0.7689, 0.3178], ["O", "1a", 0.6605, 0.7703, 0.071], ["O", "1a", 0.8354, 0.5198, 0.139], ["O", "1a", 0.8408, 0.509, 0.6419], ["O", "1a", 0.9937, 0.0694, 0.7802], ["O", "1a", 0.9989, 0.0595, 0.2755]], "relaxed_in": "r²SCAN+U (U = 2.5 eV on Fe)", "starting_structure": "a calculated one from the Materials Project"}, "values": {"filled_shells": {"Fe 3d": {"electrons_per_atom": 5.7, "centre_eV": -5.58, "lower_mark_eV": -6.8, "upper_mark_eV": -1.8}, "Al 3p": {"electrons_per_atom": 0.7, "centre_eV": -4.14, "lower_mark_eV": -5.8, "upper_mark_eV": -2.3}, "O 2p": {"electrons_per_atom": 5.3, "centre_eV": -2.65, "lower_mark_eV": -5.2, "upper_mark_eV": -0.9}}, "shares_within_0.3_eV_of_the_valence_band_top_percent": {"O 2p": 79, "Fe 3d": 15, "Ca 3d": 1, "Al 3p": 1, "the rest": 4}, "shares_within_0.3_eV_of_the_conduction_band_bottom_percent": {"Fe 3d": 85, "O 2p": 11, "Ca 3d": 2, "the rest": 2}, "shares_of_the_highest_filled_state_percent": {"O 2p": 80, "Fe 3d": 16, "Ca 3d": 1, "Al 3p": 1, "the rest": 3}, "shares_of_the_lowest_empty_state_percent": {"Fe 3d": 87, "O 2p": 9, "Ca 3d": 1, "the rest": 2}}, "ground_state": {"method": "r²SCAN+U", "program": "our DFT code", "energy_above_hull_meV_per_atom": 13, "magnetic_order": "antiferromagnetic"}, "run_times": {"this_property": ["Our DFT code, r²SCAN+U single point with density of states, 2 runs (72 atoms, 36 k-points, 288-point k-mesh for the density of states, spin-polarised): 52 to 55 min each on 16 vCPUs (AMD EPYC).", "Of these, the runs added for the analysis of the shells (methods run: r²SCAN+U) used 14 vCPU-hours.", "Of these, the runs added for the analysis of the band edges (methods run: r²SCAN+U) used 15 vCPU-hours.", "A calculation may also rest on runs that weren't added for it."]}}